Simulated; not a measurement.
{"material": "Al0.75Sc0.25N with B on 8.33% of the cation sites, as a (0001) film at +2% biaxial strain", "wanted": "its permittivity, stiffness and piezoelectric constants", "series": ["Wurtzites with 4 B on cation sites, in a cell of 48 formula units, as a film at +2% strain: the host changes", "Al0.75Sc0.25N with 4 B on cation sites, in a cell of 48 formula units, as a film: the strain changes", "Al0.75Sc0.25N with 4 X on cation sites, in a cell of 48 formula units, as a film at +2% strain: the element X changes", "Al0.75Sc0.25N with n B on cation sites, in a cell of 48 formula units, as a film at +2% strain: the number n changes"], "method": "Plane-wave PAW DFT in our DFT code, at 0 K, in a neutral periodic cell of 48 formula units, Al32Sc12B4N48, with a smooth cutoff centred at 570 eV (510 in HSE06). Structures were searched with the learned potential PET-MAD, and relaxed on the forces of r²SCAN+rVV10. The cations are in one fixed quasi-random arrangement. The film is a bulk cell with no surfaces, whose plane is held at this strain from the same composition's stress-free wurtzite phase (positive is tensile). Its height is free. Values in r²SCAN, PBEsol and LDA are each relaxed again in that functional, on its own lattice. Gaps are between the last filled and the first empty level on four k-points that include Γ, after a search for lower electronic states, and HSE06's are on the r²SCAN+rVV10 structures. Optical permittivities and Born charges are by perturbation theory, on k-points that our DFT code refines. The ions' harmonic response, the stiffness and the Berry phases are by finite differences on the k-point (¼, ¼, ¼).", "definitions": "Permittivities are relative and at fixed strain, stiffnesses are at fixed field, and piezoelectric constants are the proper ones. All are those of one domain, with no part from moving walls, hopping defects or a change of phase. Axis 3 is c, from a cation to the anion that it bonds along c, and the tensors are averaged about it. d33f = e33/C33 and e31f = e31 − e33·C13/C33 are a clamped film's, kt² = e33²/(e33² + ε₀·ε33·C33), and the sound speed is the longitudinal one at open circuit. Stiffnesses are the slopes of the stress in the strained state, and C13 is that of σ3. The effective polar frequency is that at which one vibration with all the Born charges' strength would give the ions' part of the permittivity. The shifts are means along axis 3, for a field or a strain along it, and linearity is tested only there. Coordinations are Hoppe's effective ones.", "known_errors": ["Mean errors of r²SCAN+rVV10 against measurements at room temperature, with marks that were set beforehand: undoped wurtzites' stiffness, 5% on 15 values (mark 10%); undoped wurtzites' piezoelectric constants, 17% on 6 values (mark 20%); undoped wurtzites' static permittivity, 8% on 5 values (mark 15%); AlScN's stiffness, 5% on 14 values (mark 10%) and 8% on 6 changes with doping (mark 50%); AlScN's piezoelectric constants e, 10% on 11 values (mark 20%) and 22% on 2 changes with doping (mark 50%); AlScN's piezoelectric constants d, 13% on 7 values (mark 30%); d33 in wurtzite alloys other than AlScN, 57% on 4 values (mark 30%), which misses; their gain in d33, 37% on 6 changes with doping (mark 50%); AlN alloys' coupling, 36% on 7 values (mark 30%) and 65% on 2 changes with doping (mark 50%), which misses; AlN alloys' sound speed, 6% on 5 values (mark 7%) and 20% on 3 changes with doping (mark 50%); AlN alloys' static permittivity, 19% on 8 values (mark 20%); wurtzites' optical permittivity, 12% on 11 values (mark 10%) and 37% on 5 changes with doping (mark 50%), which misses.", "For AlN and its alloys alone, the sizes were off by these amounts: static permittivity −35 to +15% (9 values); constants e −13 to +24% (14 values); constants d −22 to +28% (9 values); coupling −4 to +94% (7 values); stiffness −16 to +14% (19 values); optical permittivity −6 to −3% (3 values).", "Most alloys' measured values are films' or resonators', and laboratories differ by up to about half, so that error may not all be the method's. Strained films, GaN's piezoelectric constants and hosts other than AlN, GaN and ZnO weren't checked against measurements.", "Against denser k-meshes, in three alloys, the semilocal permittivities, stiffnesses and e33 moved by 0.2% at most, and the shears' e by under 2%.", "In 8 polar cells VASP, along our DFT code's patterns of shifts, differed on average by 12.6% in the ions' part of ε33, 1.2% in e33 and 0.3% in C33.", "In 12 nitride alloys, the standard deviation between two or three quasi-random arrangements was 0 to 8% in e33, 1 to 12% in d33f and 0 to 5% in ε33."], "phases": {"wurtzite": {"static_permittivity_33": {"r²SCAN+rVV10": 13.41, "r²SCAN": 13.39, "PBEsol": 14.57, "LDA": 14.4}, "static_permittivity_11": {"r²SCAN+rVV10": 9.91, "r²SCAN": 9.95, "PBEsol": 10.56, "LDA": 10.37}, "optical_permittivity_33": {"r²SCAN+rVV10": 5.12, "r²SCAN": 5.1, "PBEsol": 5.63, "LDA": 5.57}, "optical_permittivity_11": {"r²SCAN+rVV10": 4.92, "r²SCAN": 4.9, "PBEsol": 5.38, "LDA": 5.33}, "e33_C_per_m2": {"r²SCAN+rVV10": 2.86, "r²SCAN": 2.75, "PBEsol": 3.07, "LDA": 3.24}, "e31_C_per_m2": {"r²SCAN+rVV10": -0.53, "r²SCAN": -0.5, "PBEsol": -0.55, "LDA": -0.58}, "e15_C_per_m2": {"r²SCAN+rVV10": -0.12, "r²SCAN": -0.1, "PBEsol": -0.13, "LDA": -0.14}, "d33f_pm_per_V": {"r²SCAN+rVV10": 14.43, "r²SCAN": 13.65, "PBEsol": 17.87, "LDA": 18.63}, "e31f_C_per_m2": {"r²SCAN+rVV10": -2.23, "r²SCAN": -2.08, "PBEsol": -2.61, "LDA": -2.85}, "thickness_coupling_kt2_percent": {"r²SCAN+rVV10": 25.8, "r²SCAN": 24.1, "PBEsol": 29.9, "LDA": 32.1}, "C33_GPa": {"r²SCAN+rVV10": 198, "r²SCAN": 202, "PBEsol": 172, "LDA": 174}, "C11_GPa": {"r²SCAN+rVV10": 283, "r²SCAN": 281, "PBEsol": 267, "LDA": 280}, "C12_GPa": {"r²SCAN+rVV10": 124, "r²SCAN": 120, "PBEsol": 122, "LDA": 131}, "C13_GPa": {"r²SCAN+rVV10": 118, "r²SCAN": 116, "PBEsol": 115, "LDA": 122}, "C44_GPa": {"r²SCAN+rVV10": 113, "r²SCAN": 112, "PBEsol": 105, "LDA": 110}, "sound_speed_along_c_km_per_s": {"r²SCAN+rVV10": 9.04, "r²SCAN": 9.04, "PBEsol": 8.66, "LDA": 8.75}, "gap_eV": {"r²SCAN+rVV10": 2.34, "r²SCAN": 2.37, "PBEsol": 1.97, "LDA": 1.92, "HSE06": 3.18}, "lattice_constants_A": {"r²SCAN+rVV10": [3.27, 4.85], "r²SCAN": [3.274, 4.865], "PBEsol": [3.275, 4.833], "LDA": [3.25, 4.781]}, "what_explains_them_in_r²SCAN+rVV10": {"c_over_a": 1.483, "mean_u": 0.3949, "least_and_most_buckling_of_a_column_A": [0.23, 0.84], "volume_per_cation_site_A3": 22.46, "density_g_per_cm3": 3.263, "by_element": {"Al": {"coordination": 3.9, "bond_A": 1.91, "bader_charge_e": 2.49, "born_charge_11_33_e": [2.62, 2.8], "shift_against_N_pm_per_MV_per_cm": 0.29, "shift_against_N_pm_per_percent_of_strain": 1.24}, "B": {"coordination": 2.9, "bond_A": 1.511, "bader_charge_e": 2.25, "born_charge_11_33_e": [2.16, 2.63], "shift_against_N_pm_per_MV_per_cm": 0.15, "shift_against_N_pm_per_percent_of_strain": 0.72}, "Sc": {"coordination": 4.0, "bond_A": 2.094, "bader_charge_e": 1.89, "born_charge_11_33_e": [3.02, 3.32], "shift_against_N_pm_per_MV_per_cm": 0.53, "shift_against_N_pm_per_percent_of_strain": 2.62}, "N": {"coordination": 3.2, "bond_A": 1.845, "bader_charge_e": -2.32, "born_charge_11_33_e": [-2.68, -2.91]}}, "mean_stress_in_the_plane_GPa": 5.9, "effective_polar_frequency_11_33_per_cm": [589, 495], "ions'_part_of_the_permittivity_33": {"linear": 8.29, "between fields of ±1 MV/cm": 8.27}, "with_the_ions_clamped": {"e33_C_per_m2": -0.41, "C33_GPa": 387}, "ions'_part_of_e33_C_per_m2": {"linear": 3.26, "between strains of ±0.5%": 3.27}}}}, "changes": {"from": "Al0.75Sc0.25N with B on 8.33% of the cation sites, as a (0001) film at 0% biaxial strain", "the wurtzite phase's static permittivity along c": {"r²SCAN+rVV10": 1.27, "r²SCAN": 1.23, "PBEsol": 1.55, "LDA": 1.59, "methods_agree_on_the_sign": "yes"}, "the wurtzite phase's e33, in C/m²": {"r²SCAN+rVV10": 0.62, "r²SCAN": 0.6, "PBEsol": 0.69, "LDA": 0.71, "methods_agree_on_the_sign": "yes"}, "the wurtzite phase's d33 with its plane clamped, in pm/V": {"r²SCAN+rVV10": 5.25, "r²SCAN": 4.96, "PBEsol": 7.05, "LDA": 7.33, "methods_agree_on_the_sign": "yes"}, "the wurtzite phase's thickness coupling kt², in %": {"r²SCAN+rVV10": 9.7, "r²SCAN": 9.3, "PBEsol": 11.6, "LDA": 12.0, "methods_agree_on_the_sign": "yes"}, "the wurtzite phase's C33, in GPa": {"r²SCAN+rVV10": -46, "r²SCAN": -46, "PBEsol": -48, "LDA": -50, "methods_agree_on_the_sign": "yes"}}, "r²SCAN+rVV10_structure_of_the_wurtzite_phase": {"cell_A": [[9.81, 0.0, 0.0], [0.0, 11.328, 0.0], [0.0, 0.0, 9.7]], "fractional_positions": {"Al": "0.9999 0.9985 0.0020; 0.1692 0.2463 0.9993; 0.0027 0.1658 0.2508; 0.1580 0.4067 0.2455; 0.9933 0.0048 0.5051; 0.1559 0.2602 0.5057; 0.0042 0.1741 0.7532; 0.0086 0.4864 0.9788; 0.1536 0.9206 0.2601; 0.9823 0.4957 0.4960; 0.1501 0.7524 0.5042; 0.9741 0.6517 0.7458; 0.1560 0.9151 0.7490; 0.3338 0.1717 0.2608; 0.5009 0.4085 0.2525; 0.5152 0.2505 0.4992; 0.3308 0.4972 0.0070; 0.4898 0.7494 0.0018; 0.5057 0.9199 0.2591; 0.5061 0.7504 0.5077; 0.5029 0.9145 0.7481; 0.8499 0.2439 0.9932; 0.6750 0.1607 0.2542; 0.6746 0.0001 0.5082; 0.8376 0.2585 0.4972; 0.6882 0.1723 0.7456; 0.8391 0.7381 0.0064; 0.8384 0.9218 0.2559; 0.6714 0.5040 0.5013; 0.8249 0.7526 0.5004; 0.6645 0.6694 0.7576; 0.8406 0.9127 0.7507", "B": "0.2053 0.3892 0.7707; 0.9940 0.7162 0.2784; 0.8869 0.3940 0.7623; 0.6107 0.5300 0.0240", "Sc": "0.1404 0.7443 0.9958; 0.3308 0.9999 0.9990; 0.5149 0.2602 0.9947; 0.3314 0.9960 0.4860; 0.3384 0.1678 0.7310; 0.5088 0.4224 0.7429; 0.3179 0.6684 0.2467; 0.3230 0.4892 0.4859; 0.3230 0.6604 0.7375; 0.6753 0.9955 0.9862; 0.8344 0.4179 0.2201; 0.6674 0.6736 0.2363", "N": "0.9987 0.0036 0.1987; 0.1701 0.2427 0.1958; 0.0011 0.1680 0.4485; 0.1392 0.4128 0.4372; 0.9983 0.0077 0.6990; 0.1592 0.2733 0.7039; 0.0098 0.1591 0.9466; 0.1839 0.4064 0.9249; 0.0157 0.4811 0.1669; 0.1284 0.7559 0.2190; 0.9894 0.6736 0.4284; 0.1455 0.9136 0.4533; 0.9578 0.4929 0.6878; 0.1370 0.7486 0.7016; 0.9770 0.6463 0.9358; 0.1544 0.9187 0.9441; 0.3305 0.0010 0.2286; 0.5059 0.2425 0.2099; 0.3321 0.1854 0.4633; 0.5158 0.4114 0.4462; 0.3298 0.9845 0.7044; 0.5252 0.2428 0.6953; 0.3349 0.1755 0.9456; 0.5098 0.4503 0.9582; 0.3306 0.4818 0.2081; 0.4887 0.7651 0.1958; 0.3268 0.6779 0.4700; 0.5186 0.9122 0.4538; 0.3004 0.4727 0.7013; 0.5075 0.7550 0.7027; 0.3281 0.6608 0.9663; 0.5001 0.9045 0.9421; 0.6703 0.9966 0.2040; 0.8370 0.2347 0.1893; 0.6771 0.1636 0.4513; 0.8243 0.4181 0.4339; 0.6756 0.0011 0.7075; 0.8499 0.2657 0.6928; 0.6884 0.1721 0.9381; 0.8731 0.3907 0.9115; 0.6431 0.5001 0.1677; 0.8634 0.7549 0.2060; 0.6649 0.6695 0.4445; 0.8343 0.9185 0.4516; 0.6502 0.5254 0.6841; 0.8254 0.7519 0.6959; 0.6563 0.6554 0.9695; 0.8505 0.8990 0.9466"}}, "run_times": ["one phase's search with PET-MAD, and its r²SCAN+rVV10 relaxations in our DFT code, 2 runs (96 atoms): 271 to 345 s each on 8 vCPUs (AMD EPYC).", "one phase's r²SCAN+rVV10 relaxations in our DFT code as a clamped film, with starts and steps from PET-MAD (96 atoms): 193 s on 8 vCPUs (Intel Xeon).", "r²SCAN+rVV10 relaxations and responses to fields and strains, for 1 phase, in our DFT code (96 atoms): 4,430 s on 8 vCPUs (Intel Xeon).", "the phases relaxed again in r²SCAN, in our DFT code, with steps from PET-MAD (96 atoms): 95 s on 8 vCPUs (AMD EPYC).", "r²SCAN relaxations and responses to fields and strains, for 1 phase, in our DFT code (96 atoms): 353 s on 16 vCPUs (AMD EPYC).", "the phases relaxed again in PBEsol, in our DFT code, with steps from PET-MAD (96 atoms): 64 s on 8 vCPUs (AMD EPYC).", "PBEsol relaxations and responses to fields and strains, for 1 phase, in our DFT code (96 atoms): 990 s on 16 vCPUs (Intel Xeon).", "the phases relaxed again in LDA, in our DFT code, with steps from PET-MAD (96 atoms): 80 s on 8 vCPUs (AMD EPYC).", "LDA relaxations and responses to fields and strains, for 1 phase, in our DFT code (96 atoms): 522 s on 16 vCPUs (Intel Xeon).", "HSE06 single points in our DFT code, with a search for lower electronic states (96 atoms): 11 s on one H100."]}